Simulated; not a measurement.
{"material": "TiAl₃ on Si(111)", "family": "metallic compounds on silicon and germanium", "design": {"semiconductor": "Si", "face": "(111)", "contact": "TiAl3"}, "name": "TiAl₃ on Si(111)", "semiconductor": "Si", "semiconductor_face": "(111)", "contact": "TiAl3", "contact_structure": "D0₂₂", "contact_space_group": "I4/mmm", "spin": "none, so any magnetic order is left out", "terminating_element": null, "segregated_element": null, "method": "Periodic cells of alternating semiconductor and contact, each with two interfaces and its own orientation of the contact, which takes the strain. The learned potential PET-MAD chose each cell's endings and arrangement. Our DFT code then relaxed all but the semiconductor's middle in r²SCAN (PAW, 480 eV). A barrier joins r²SCAN's Fermi level to the bulk's HSE06 band edges through the electrostatic potential in that middle, with spin–orbit coupling in the valence edge. It and the interface energy are means of the cell's two interfaces. The interface energy is against the bulk semiconductor and the strained contact, whose strain energy is the learned potential's, at the chemical potentials given, which are in the middle of any range that is left free, and against the pure element for any added atoms. That with no reservoir has each cell at the potentials that favour it least, of those that the two crystals allow. A relaxation has settled once its forces are under 0.12 eV/Å and the next step promises under 0.03 eV, or once they are under 0.35 eV/Å and two steps have gained under 0.03 eV.", "check_against_measurements": {"summary": "This method failed its comparison with measurements on such contacts. Against published barriers of 12 compound contacts on Si and Ge, half of them sputtered nitrides and most with one reading, it was 0.30 eV off (root mean square). The difference between two contacts was 0.36 eV off, which is worse than the 0.26 eV of predicting none, and had the right sign in only 7 of 18 pairs that differ by 0.2 eV or more. Three of the nitrides, including the worst miss, had an amorphous layer at the interface, which the calculation lacks, but it fails without them too. SiGe and interface energies are unchecked. So these values are this method's, and aren't known to be a real contact's.", "properties": {}}, "notes": ["every interface is clean and at 0 K; the search lets the outer 3 to 4 Å of each crystal mix, which for a reactive metal can take up most or all of the contact, as that may be only 11 Å thick", "the search is short and can miss the lowest arrangement, and the barriers have no image lowering or band bending", "the k-mesh is shifted to leave out the zone's centre, so states at a band's very edge aren't sampled; a negative barrier means that the Fermi level lies in the band, and its size is rough", "VASP supplied the band edges' small steps from the k-mesh to the true extrema, and the spin–orbit shift"], "caution": "Some of these results are doubtful; see the notes after them.", "electron_barrier_eV": 0.5, "hole_barrier_eV": 0.62, "hse06_band_gap_eV": 1.12, "interface_energy_J_per_m2": 1.06, "interface_energy_with_no_reservoir_J_per_m2": 1.28, "values_are": "means over the cells", "cells_without_a_result": 0, "barrier_standard_error_eV": 0.07, "barrier_standard_error_is": "from the 0.14 eV by which such a contact's cells usually scatter", "chemical_potentials_against_the_elements_eV": {"Si": 0.0, "Ti": -0.87, "Al": -0.29}, "cells": [{"contact_face": "(101)", "contact_strains_percent": [-2.3, -6.0], "area_angstrom2": 115.3, "formula": "Al83Si123Ti34", "electron_barrier_eV": 0.67, "hole_barrier_eV": 0.45, "interface_energy_J_per_m2": 0.95, "k_mesh": [4, 2, 1], "largest_force_eV_per_angstrom": 0.091, "relaxation_settled": true, "thickest_mixed_layer_angstrom": 1.1, "contact_atoms": 117, "contact_atoms_over_3.6_angstrom_from_the_semiconductors": 74, "structure_from_the_learned_potential": {"lattice_angstrom": [[-1.923, 9.993, 0.0], [-11.539, 0.0, 0.0], [5.262, 2.635, 36.396]], "species": ["Al", "Al", "Al", "Al", "Al", "Al", "Al", "Al", "Al", "Al", "Al", "Al", "Al", "Al", "Si", "Al", "Al", "Al", "Al", "Al", "Al", "Ti", "Ti", "Ti", "Ti", "Ti", "Ti", "Si", "Si", "Si", "Si", "Si", "Si", "Si", "Si", "Si", "Si", "Si", "Si", "Si", "Si", "Si", "Si", "Si", "Si", "Si", "Si", "Si", "Si", "Si", "Si", "Si", "Si", "Si", "Si", "Si", "Si", "Si", "Si", "Si", "Si", "Si", "Si", "Si", "Si", "Si", "Si", "Si", "Si", "Si", "Si", "Si", "Si", "Si", "Si", "Si", "Si", "Si", "Si", "Si", "Si", "Si", "Si", "Si", "Si", "Si", "Si", "Si", "Si", "Si", "Si", "Si", "Si", "Si", "Si", "Si", "Si", "Si", "Si", "Si", "Si", "Si", "Si", "Si", "Si", "Si", "Si", "Si", "Si", "Si", "Si", "Si", "Si", "Si", "Si", "Si", "Si", "Si", "Si", "Si", "Si", "Si", "Si", "Si", "Si", "Si", "Si", "Si", "Si", "Si", "Si", "Si", "Si", "Si", "Si", "Si", "Si", "Si", "Si", "Si", "Si", "Si", "Si", "Si", "Si", "Si", "Si", "Si", "Si", "Ti", "Ti", "Ti", "Ti", "Ti", "Ti", "Ti", "Al", "Al", "Al", "Al", "Al", "Al", "Al", "Al", "Al", "Al", "Al", "Al", "Al", "Al", "Al", "Al", "Al", "Al", "Al", "Al", "Al", "Ti", "Ti", "Ti", "Ti", "Ti", "Ti", "Ti", "Al", "Al", "Al", "Al", "Al", "Al", "Al", "Al", "Al", "Al", "Al", "Al", "Al", "Al", "Al", "Al", "Al", "Al", "Al", "Al", "Al", "Ti", "Ti", "Ti", "Ti", "Ti", "Ti", "Ti", "Al", "Al", "Al", "Al", "Al", "Al", "Al", "Al", "Al", "Al", "Al", "Al", "Al", "Al", "Al", "Al", "Al", "Al", "Al", "Al", "Al", "Ti", "Ti", "Ti", "Ti", "Ti", "Ti", "Ti"], "cartesian_positions_angstrom": [[-3.31, 0.572, -13.828], [-7.702, 6.289, -13.745], [-9.889, 9.134, -13.751], [-10.184, 2.015, -13.731], [-12.363, 4.853, -13.726], [-3.042, 7.766, -13.708], [-5.453, 3.402, -13.711], [-7.304, 8.909, -12.868], [-9.795, 4.603, -12.834], [-5.132, 6.03, -12.837], [-7.577, 1.764, -12.84], [-12.004, 7.49, -12.83], [-0.842, 0.428, -12.684], [-2.859, 3.026, -12.681], [-9.376, 7.247, -11.959], [-11.541, 10.109, -11.971], [-7.171, 4.403, -11.923], [-2.488, 5.855, -11.905], [-11.814, 2.989, -11.866], [-4.735, 8.751, -11.848], [-4.925, 1.487, -11.843], [-6.882, 7.015, -11.032], [-9.007, 9.804, -11.029], [-11.405, 5.638, -10.967], [-9.24, 2.738, -10.961], [-4.607, 4.184, -10.968], [-2.06, 8.463, -10.939], [-2.005, 3.95, -10.426], [-4.242, 6.78, -10.431], [-11.234, 1.02, -10.414], [-11.021, 8.191, -10.41], [-6.671, 2.505, -10.374], [-8.896, 5.394, -10.384], [-6.573, 9.493, -10.314], [-9.592, 9.955, -8.429], [-9.564, 3.338, -8.404], [-11.479, 6.677, -8.394], [-7.724, 6.62, -8.392], [-5.813, 3.299, -8.256], [-13.437, 10.042, -8.265], [-1.906, 3.373, -8.187], [-5.822, 9.983, -8.162], [-3.867, 6.699, -8.155], [-9.535, 1.121, -7.492], [-11.465, 4.445, -7.489], [-1.868, 7.768, -7.511], [-9.583, 7.78, -7.472], [-3.865, 4.44, -7.47], [-1.933, 1.111, -7.486], [-7.703, 4.448, -7.443], [-5.829, 7.753, -7.436], [-5.82, 1.088, -7.422], [-7.693, 4.442, -5.104], [-9.616, 7.773, -5.104], [-9.616, 1.11, -5.104], [-3.846, 4.442, -5.104], [-5.77, 7.773, -5.104], [-5.77, 1.11, -5.104], [-11.539, 4.442, -5.104], [-1.923, 7.773, -5.104], [-1.923, 1.11, -5.104], [-5.77, 5.552, -4.318], [-7.693, 8.883, -4.318], [-7.693, 2.221, -4.318], [-1.923, 5.552, -4.318], [-3.846, 8.883, -4.318], [-3.846, 2.221, -4.318], [-9.616, 5.552, -4.318], [-11.539, 8.883, -4.318], [-11.539, 2.221, -4.318], [-5.77, 5.552, -1.963], [-7.693, 8.883, -1.963], [-7.693, 2.221, -1.963], [-1.923, 5.552, -1.963], [-3.846, 8.883, -1.963], [-3.846, 2.221, -1.963], [-9.616, 5.552, -1.963], [-11.539, 8.883, -1.963], [-11.539, 2.221, -1.963], [-3.846, 6.662, -1.178], [-5.77, 9.993, -1.178], [-5.77, 3.331, -1.178], [-11.539, 6.662, -1.178], [-1.923, 9.993, -1.178], [-1.923, 3.331, -1.178], [-7.693, 6.662, -1.178], [-9.616, 9.993, -1.178], [-9.616, 3.331, -1.178], [-3.846, 6.662, 1.178], [-5.77, 9.993, 1.178], [-5.77, 3.331, 1.178], [-11.539, 6.662, 1.178], [-1.923, 9.993, 1.178], [-1.923, 3.331, 1.178], [-7.693, 6.662, 1.178], [-9.616, 9.993, 1.178], [-9.616, 3.331, 1.178], [-1.923, 7.773, 1.963], [-1.923, 1.11, 1.963], [-3.846, 4.442, 1.963], [-9.616, 7.773, 1.963], [-9.616, 1.11, 1.963], [-11.539, 4.442, 1.963], [-5.77, 7.773, 1.963], [-5.77, 1.11, 1.963], [-7.693, 4.442, 1.963], [-1.923, 7.773, 4.318], [-1.923, 1.11, 4.318], [-3.846, 4.442, 4.318], [-9.616, 7.773, 4.318], [-9.616, 1.11, 4.318], [-11.539, 4.442, 4.318], [-5.77, 7.773, 4.318], [-5.77, 1.11, 4.318], [-7.693, 4.442, 4.318], [-11.539, 8.883, 5.104], [-11.539, 2.221, 5.104], [-1.923, 5.552, 5.104], [-7.693, 8.883, 5.104], [-7.693, 2.221, 5.104], [-9.616, 5.552, 5.104], [-3.846, 8.883, 5.104], [-3.846, 2.221, 5.104], [-5.77, 5.552, 5.104], [-11.563, 2.251, 7.477], [-7.654, 2.233, 7.432], [-11.524, 8.902, 7.472], [-7.689, 8.872, 7.441], [-9.568, 5.573, 7.451], [-1.987, 5.577, 7.493], [-5.8, 5.545, 7.464], [-3.931, 8.9, 7.494], [-3.93, 2.214, 7.485], [-11.533, 6.64, 8.149], [-0.025, -0.009, 8.179], [-9.587, 3.327, 8.186], [-1.976, 3.323, 8.261], [-7.651, 0.023, 8.281], [-3.907, 6.66, 8.375], [-7.656, 6.7, 8.388], [-5.793, 3.366, 8.415], [-5.835, 9.992, 8.411], [-6.471, 7.982, 10.362], [-6.73, 0.852, 10.371], [-4.287, 5.125, 10.373], [-8.905, 3.722, 10.391], [-11.11, 6.592, 10.417], [-2.082, 2.301, 10.406], [-1.783, 9.444, 10.425], [-1.723, 4.884, 10.903], [-11.03, 2.033, 10.936], [-3.931, 7.735, 10.916], [-10.731, 9.181, 10.971], [-4.177, 0.603, 10.968], [-8.529, 6.326, 10.973], [-6.34, 3.46, 10.992], [-10.658, 4.642, 11.885], [-8.45, 1.794, 11.903], [-1.323, 7.493, 11.894], [-8.169, 8.934, 11.915], [-1.594, 0.358, 11.912], [-5.977, 6.077, 11.922], [-3.788, 3.218, 11.931], [-1.155, 3.021, 12.807], [-3.365, 5.853, 12.805], [-10.481, 0.177, 12.826], [-5.554, 8.699, 12.829], [-10.201, 7.313, 12.843], [-5.818, 1.576, 12.855], [-8.011, 4.45, 12.852], [-2.982, 8.462, 13.734], [-3.25, 1.325, 13.739], [-7.919, -0.092, 13.745], [-10.126, 2.764, 13.737], [-5.448, 4.19, 13.747], [-7.641, 7.045, 13.749], [-12.328, 5.612, 13.733], [-0.678, 1.088, 14.59], [-2.874, 3.943, 14.604], [-7.551, 2.514, 14.599], [-5.07, 6.794, 14.612], [-9.754, 5.371, 14.589], [-7.268, 9.646, 14.609], [-11.948, 8.227, 14.582], [-9.642, 0.847, 15.502], [-11.84, 3.702, 15.504], [-4.968, 2.274, 15.508], [-2.497, 6.558, 15.506], [-7.17, 5.129, 15.508], [-4.69, 9.411, 15.508], [-9.368, 7.984, 15.503], [-9.245, 3.47, 16.405], [-11.446, 6.328, 16.401], [-4.571, 4.896, 16.415], [-2.098, 9.179, 16.405], [-6.768, 7.75, 16.416], [-2.37, 2.04, 16.408], [-7.043, 0.612, 16.409], [-11.327, 1.798, 17.311], [-1.986, 4.657, 17.312], [-6.656, 3.226, 17.311], [-4.183, 7.512, 17.318], [-8.858, 6.085, 17.311], [-4.454, 0.372, 17.312], [-11.051, 8.939, 17.309], [-1.882, 0.129, 18.204], [-4.08, 2.983, 18.201], [-8.749, 1.55, 18.194], [-6.282, 5.842, 18.206], [-10.953, 4.416, 18.189], [-8.477, 8.695, 18.202], [-1.609, 7.269, 18.201], [-10.838, -0.119, 19.089], [-1.506, 2.745, 19.087], [-6.171, 1.309, 19.084], [-3.702, 5.599, 19.09], [-8.377, 4.17, 19.076], [-5.904, 8.46, 19.094], [-10.573, 7.031, 19.081], [-10.449, 2.508, 19.982], [-1.112, 5.359, 19.991], [-5.788, 3.929, 19.993], [-3.313, 8.216, 19.998], [-7.988, 6.792, 20.002], [-3.593, 1.078, 20.003], [-10.176, 9.632, 20.006], [-0.987, 0.842, 20.878], [-3.196, 3.703, 20.897], [-7.851, 2.267, 20.869], [-5.387, 6.556, 20.892], [-10.058, 5.139, 20.87], [-7.593, 9.413, 20.912], [-12.243, 7.966, 20.907], [-5.001, 9.177, 21.828], [-5.304, 2.047, 21.815], [-9.952, 0.599, 21.799], [-7.487, 4.881, 21.78], [-0.614, 3.454, 21.789], [-9.664, 7.717, 21.844], [-2.803, 6.317, 21.799]]}, "structure_relaxed_in_r2scan": {"lattice_angstrom": [[-1.923, 9.993, 0.0], [-11.539, 0.0, 0.0], [5.237, 2.615, 36.411]], "species": ["Al", "Al", "Al", "Al", "Al", "Al", "Al", "Al", "Al", "Al", "Al", "Al", "Al", "Al", "Si", "Al", "Al", "Al", "Al", "Al", "Al", "Ti", "Ti", "Ti", "Ti", "Ti", "Ti", "Si", "Si", "Si", "Si", "Si", "Si", "Si", "Si", "Si", "Si", "Si", "Si", "Si", "Si", "Si", "Si", "Si", "Si", "Si", "Si", "Si", "Si", "Si", "Si", "Si", "Si", "Si", "Si", "Si", "Si", "Si", "Si", "Si", "Si", "Si", "Si", "Si", "Si", "Si", "Si", "Si", "Si", "Si", "Si", "Si", "Si", "Si", "Si", "Si", "Si", "Si", "Si", "Si", "Si", "Si", "Si", "Si", "Si", "Si", "Si", "Si", "Si", "Si", "Si", "Si", "Si", "Si", "Si", "Si", "Si", "Si", "Si", "Si", "Si", "Si", "Si", "Si", "Si", "Si", "Si", "Si", "Si", "Si", "Si", "Si", "Si", "Si", "Si", "Si", "Si", "Si", "Si", "Si", "Si", "Si", "Si", "Si", "Si", "Si", "Si", "Si", "Si", "Si", "Si", "Si", "Si", "Si", "Si", "Si", "Si", "Si", "Si", "Si", "Si", "Si", "Si", "Si", "Si", "Si", "Si", "Si", "Si", "Ti", "Ti", "Ti", "Ti", "Ti", "Ti", "Ti", "Al", "Al", "Al", "Al", "Al", "Al", "Al", "Al", "Al", "Al", "Al", "Al", "Al", "Al", "Al", "Al", "Al", "Al", "Al", "Al", "Al", "Ti", "Ti", "Ti", "Ti", "Ti", "Ti", "Ti", "Al", "Al", "Al", "Al", "Al", "Al", "Al", "Al", "Al", "Al", "Al", "Al", "Al", "Al", "Al", "Al", "Al", "Al", "Al", "Al", "Al", "Ti", "Ti", "Ti", "Ti", "Ti", "Ti", "Ti", "Al", "Al", "Al", "Al", "Al", "Al", "Al", "Al", "Al", "Al", "Al", "Al", "Al", "Al", "Al", "Al", "Al", "Al", "Al", "Al", "Al", "Ti", "Ti", "Ti", "Ti", "Ti", "Ti", "Ti"], "cartesian_positions_angstrom": [[-3.297, 0.579, -13.819], [-7.69, 6.291, -13.759], [-9.888, 9.144, -13.762], [-10.171, 2.009, -13.765], [-12.355, 4.865, -13.746], [-3.035, 7.767, -13.734], [-5.446, 3.4, -13.73], [-7.315, 8.922, -12.866], [-9.801, 4.575, -12.869], [-5.138, 6.007, -12.837], [-7.589, 1.749, -12.841], [-12.03, 7.466, -12.825], [-0.839, 0.417, -12.689], [-2.872, 3.02, -12.691], [-9.383, 7.243, -11.999], [-11.565, 10.108, -12.001], [-7.174, 4.383, -11.944], [-2.512, 5.854, -11.908], [-11.816, 2.98, -11.921], [-4.756, 8.733, -11.874], [-4.946, 1.465, -11.851], [-6.886, 7.013, -11.081], [-9.031, 9.813, -10.992], [-11.354, 5.607, -10.988], [-9.242, 2.764, -10.951], [-4.591, 4.161, -10.941], [-2.057, 8.488, -10.884], [-1.976, 3.959, -10.442], [-4.291, 6.78, -10.426], [-11.191, 1.064, -10.402], [-11.019, 8.19, -10.414], [-6.701, 2.468, -10.373], [-8.874, 5.437, -10.388], [-6.597, 9.44, -10.307], [-9.579, 9.96, -8.396], [-9.567, 3.264, -8.392], [-11.472, 6.708, -8.397], [-7.721, 6.625, -8.383], [-5.824, 3.321, -8.271], [-13.449, 10.036, -8.266], [-1.911, 3.384, -8.187], [-5.813, 10.004, -8.177], [-3.856, 6.708, -8.147], [-9.548, 1.08, -7.462], [-11.449, 4.43, -7.508], [-1.869, 7.771, -7.5], [-9.574, 7.793, -7.46], [-3.869, 4.449, -7.469], [-1.932, 1.119, -7.488], [-7.73, 4.446, -7.447], [-5.825, 7.767, -7.438], [-5.814, 1.112, -7.421], [-7.693, 4.442, -5.104], [-9.616, 7.773, -5.104], [-9.616, 1.11, -5.104], [-3.846, 4.442, -5.104], [-5.77, 7.773, -5.104], [-5.77, 1.11, -5.104], [-11.539, 4.442, -5.104], [-1.923, 7.773, -5.104], [-1.923, 1.11, -5.104], [-5.77, 5.552, -4.318], [-7.693, 8.883, -4.318], [-7.693, 2.221, -4.318], [-1.923, 5.552, -4.318], [-3.846, 8.883, -4.318], [-3.846, 2.221, -4.318], [-9.616, 5.552, -4.318], [-11.539, 8.883, -4.318], [-11.539, 2.221, -4.318], [-5.77, 5.552, -1.963], [-7.693, 8.883, -1.963], [-7.693, 2.221, -1.963], [-1.923, 5.552, -1.963], [-3.846, 8.883, -1.963], [-3.846, 2.221, -1.963], [-9.616, 5.552, -1.963], [-11.539, 8.883, -1.963], [-11.539, 2.221, -1.963], [-3.846, 6.662, -1.178], [-5.77, 9.993, -1.178], [-5.77, 3.331, -1.178], [-11.539, 6.662, -1.178], [-1.923, 9.993, -1.178], [-1.923, 3.331, -1.178], [-7.693, 6.662, -1.178], [-9.616, 9.993, -1.178], [-9.616, 3.331, -1.178], [-3.846, 6.662, 1.178], [-5.77, 9.993, 1.178], [-5.77, 3.331, 1.178], [-11.539, 6.662, 1.178], [-1.923, 9.993, 1.178], [-1.923, 3.331, 1.178], [-7.693, 6.662, 1.178], [-9.616, 9.993, 1.178], [-9.616, 3.331, 1.178], [-1.923, 7.773, 1.963], [-1.923, 1.11, 1.963], [-3.846, 4.442, 1.963], [-9.616, 7.773, 1.963], [-9.616, 1.11, 1.963], [-11.539, 4.442, 1.963], [-5.77, 7.773, 1.963], [-5.77, 1.11, 1.963], [-7.693, 4.442, 1.963], [-1.923, 7.773, 4.318], [-1.923, 1.11, 4.318], [-3.846, 4.442, 4.318], [-9.616, 7.773, 4.318], [-9.616, 1.11, 4.318], [-11.539, 4.442, 4.318], [-5.77, 7.773, 4.318], [-5.77, 1.11, 4.318], [-7.693, 4.442, 4.318], [-11.539, 8.883, 5.104], [-11.539, 2.221, 5.104], [-1.923, 5.552, 5.104], [-7.693, 8.883, 5.104], [-7.693, 2.221, 5.104], [-9.616, 5.552, 5.104], [-3.846, 8.883, 5.104], [-3.846, 2.221, 5.104], [-5.77, 5.552, 5.104], [-11.563, 2.247, 7.476], [-7.657, 2.215, 7.431], [-11.525, 8.897, 7.476], [-7.672, 8.879, 7.444], [-9.576, 5.562, 7.454], [-1.993, 5.579, 7.486], [-5.813, 5.54, 7.458], [-3.948, 8.918, 7.506], [-3.926, 2.248, 7.461], [-11.548, 6.631, 8.147], [-0.026, -0.014, 8.183], [-9.594, 3.312, 8.204], [-1.964, 3.325, 8.266], [-7.646, 0.012, 8.295], [-3.912, 6.646, 8.379], [-7.667, 6.704, 8.385], [-5.804, 3.37, 8.392], [-5.833, 10.056, 8.402], [-6.456, 7.956, 10.366], [-6.687, 0.871, 10.373], [-4.302, 5.108, 10.368], [-8.85, 3.769, 10.392], [-11.054, 6.598, 10.414], [-2.133, 2.238, 10.397], [-1.786, 9.41, 10.441], [-1.74, 4.883, 10.813], [-11.036, 2.034, 10.833], [-3.948, 7.748, 10.915], [-10.721, 9.181, 10.945], [-4.171, 0.583, 10.962], [-8.509, 6.322, 11.012], [-6.318, 3.461, 10.976], [-10.627, 4.656, 11.89], [-8.425, 1.816, 11.898], [-1.284, 7.49, 11.9], [-8.147, 8.947, 11.938], [-1.568, 0.371, 11.944], [-5.95, 6.085, 11.965], [-3.762, 3.227, 11.958], [-1.129, 3.041, 12.765], [-3.328, 5.877, 12.788], [-10.459, 0.212, 12.798], [-5.528, 8.725, 12.842], [-10.179, 7.343, 12.842], [-5.794, 1.593, 12.855], [-7.978, 4.458, 12.857], [-2.968, 8.468, 13.751], [-3.237, 1.336, 13.757], [-7.916, -0.079, 13.761], [-10.118, 2.771, 13.758], [-5.434, 4.19, 13.768], [-7.635, 7.048, 13.772], [-12.315, 5.615, 13.756], [-0.667, 1.101, 14.583], [-2.86, 3.95, 14.595], [-7.544, 2.513, 14.6], [-5.059, 6.794, 14.612], [-9.746, 5.372, 14.578], [-7.267, 9.65, 14.61], [-11.944, 8.236, 14.574], [-9.64, 0.852, 15.514], [-11.835, 3.703, 15.51], [-4.965, 2.27, 15.519], [-2.493, 6.558, 15.509], [-7.166, 5.127, 15.521], [-4.688, 9.411, 15.514], [-9.368, 7.988, 15.516], [-9.241, 3.471, 16.408], [-11.44, 6.329, 16.399], [-4.567, 4.894, 16.416], [-2.096, 9.18, 16.402], [-6.77, 7.747, 16.414], [-2.368, 2.041, 16.408], [-7.044, 0.61, 16.412], [-11.329, 1.794, 17.314], [-1.987, 4.654, 17.313], [-6.659, 3.224, 17.319], [-4.185, 7.508, 17.319], [-8.859, 6.08, 17.317], [-4.458, 0.367, 17.317], [-11.055, 8.935, 17.316], [-1.882, 0.126, 18.203], [-4.083, 2.98, 18.205], [-8.752, 1.547, 18.201], [-6.284, 5.839, 18.211], [-10.953, 4.412, 18.194], [-8.479, 8.691, 18.207], [-1.61, 7.268, 18.202], [-10.842, -0.122, 19.095], [-1.508, 2.741, 19.089], [-6.177, 1.308, 19.094], [-3.702, 5.597, 19.097], [-8.378, 4.168, 19.09], [-5.905, 8.456, 19.1], [-10.572, 7.024, 19.089], [-10.457, 2.497, 19.99], [-1.116, 5.351, 19.991], [-5.798, 3.924, 19.997], [-3.319, 8.213, 20.005], [-7.992, 6.783, 20.007], [-3.602, 1.07, 20.004], [-10.186, 9.622, 20.013], [-0.999, 0.836, 20.88], [-3.203, 3.693, 20.893], [-7.865, 2.253, 20.882], [-5.396, 6.548, 20.896], [-10.071, 5.123, 20.881], [-7.602, 9.406, 20.916], [-12.253, 7.954, 20.909], [-5.018, 9.172, 21.839], [-5.323, 2.031, 21.824], [-9.964, 0.588, 21.826], [-7.5, 4.871, 21.79], [-0.624, 3.448, 21.796], [-9.671, 7.696, 21.859], [-2.809, 6.3, 21.8]]}}, {"contact_face": "(101)", "contact_strains_percent": [2.1, -6.7], "area_angstrom2": 102.5, "formula": "Al62Si117Ti26", "electron_barrier_eV": 0.33, "hole_barrier_eV": 0.79, "interface_energy_J_per_m2": 1.1, "depth_of_the_deepest_atom_whose_bonding_differs_from_the_bulks_angstrom": 4.0, "k_mesh": [4, 4, 1], "largest_force_eV_per_angstrom": 0.09, "relaxation_settled": true, "thickest_mixed_layer_angstrom": 1.7, "contact_atoms": 88, "contact_atoms_over_3.6_angstrom_from_the_semiconductors": 48, "structure_from_the_learned_potential": {"lattice_angstrom": [[-1.923, 9.993, 0.0], [-9.616, -3.331, 0.0], [4.083, 2.004, 35.836]], "species": ["Al", "Al", "Al", "Al", "Al", "Al", "Al", "Al", "Al", "Al", "Al", "Al", "Ti", "Ti", "Ti", "Ti", "Ti", "Ti", "Al", "Al", "Al", "Al", "Al", "Al", "Si", "Si", "Si", "Si", "Si", "Si", "Si", "Si", "Ti", "Ti", "Si", "Si", "Si", "Si", "Si", "Si", "Si", "Si", "Si", "Si", "Si", "Si", "Si", "Si", "Si", "Si", "Si", "Si", "Si", "Si", "Si", "Si", "Si", "Si", "Si", "Si", "Si", "Si", "Si", "Si", "Si", "Si", "Si", "Si", "Si", "Si", "Si", "Si", "Si", "Si", "Si", "Si", "Si", "Si", "Si", "Si", "Si", "Si", "Si", "Si", "Si", "Si", "Si", "Si", "Si", "Si", "Si", "Si", "Si", "Si", "Si", "Si", "Si", "Si", "Si", "Si", "Si", "Si", "Si", "Si", "Si", "Si", "Si", "Si", "Si", "Si", "Si", "Si", "Si", "Si", "Si", "Si", "Si", "Si", "Si", "Si", "Si", "Si", "Si", "Si", "Si", "Si", "Si", "Si", "Si", "Si", "Al", "Si", "Si", "Si", "Si", "Si", "Al", "Si", "Si", "Si", "Si", "Si", "Si", "Si", "Si", "Ti", "Ti", "Ti", "Ti", "Ti", "Ti", "Al", "Al", "Al", "Al", "Al", "Al", "Al", "Al", "Al", "Al", "Al", "Al", "Al", "Al", "Al", "Al", "Al", "Al", "Ti", "Ti", "Ti", "Ti", "Ti", "Ti", "Al", "Al", "Al", "Al", "Al", "Al", "Al", "Al", "Al", "Al", "Al", "Al", "Al", "Al", "Al", "Al", "Al", "Al", "Ti", "Ti", "Ti", "Ti", "Ti", "Ti", "Al", "Al", "Al", "Al", "Al", "Al"], "cartesian_positions_angstrom": [[-4.461, 6.888, -14.373], [-9.624, -1.983, -14.353], [-3.562, 1.905, -14.334], [-7.978, 7.496, -14.326], [-10.569, 3.018, -14.324], [-7.118, 2.482, -14.265], [-2.421, 8.662, -13.617], [-4.954, 4.194, -13.531], [-1.437, 3.54, -13.487], [-3.921, -0.853, -13.476], [-7.559, -0.273, -13.468], [-8.561, 4.738, -13.413], [-2.836, 5.73, -12.563], [-1.923, 0.846, -12.533], [-9.883, 6.95, -12.533], [-6.288, 6.406, -12.468], [-5.474, 1.376, -12.453], [-9.052, 1.92, -12.34], [-5.844, -1.342, -11.719], [-3.492, 3.051, -11.709], [-6.822, 3.741, -11.709], [-10.722, 4.316, -11.675], [-9.406, -0.89, -11.637], [-4.009, 8.203, -11.608], [-3.801, 0.031, -10.849], [-1.492, 4.119, -10.806], [-0.183, 0.031, -10.773], [-7.398, 0.452, -10.755], [-8.139, 5.875, -10.758], [-4.378, 5.943, -10.641], [-8.888, 3.519, -10.322], [-5.436, 2.311, -10.205], [-7.614, -2.139, -9.886], [-6.116, 7.585, -9.886], [-1.875, 3.447, -8.436], [-3.847, 0.037, -8.389], [-0.046, 0.026, -8.374], [-3.942, 6.624, -8.354], [-7.66, 0.095, -8.328], [-7.802, 6.59, -8.27], [-5.731, 3.281, -8.142], [-9.602, 3.332, -8.142], [-1.93, 1.188, -7.566], [-1.98, 7.792, -7.538], [-3.806, 4.441, -7.472], [-9.604, 1.103, -7.453], [-5.736, 1.057, -7.412], [-5.816, 7.801, -7.433], [-7.688, 4.414, -7.411], [-7.75, -2.172, -7.426], [-7.693, -2.221, -5.104], [-9.616, 1.11, -5.104], [-5.77, 7.773, -5.104], [-5.77, 1.11, -5.104], [-7.693, 4.442, -5.104], [-1.923, 7.773, -5.104], [-1.923, 1.11, -5.104], [-3.846, 4.442, -5.104], [-5.77, -1.11, -4.318], [-7.693, 2.221, -4.318], [-3.846, 8.883, -4.318], [-3.846, 2.221, -4.318], [-5.77, 5.552, -4.318], [-9.616, 5.552, -4.318], [-9.616, -1.11, -4.318], [-1.923, 5.552, -4.318], [-5.77, -1.11, -1.963], [-7.693, 2.221, -1.963], [-3.846, 8.883, -1.963], [-3.846, 2.221, -1.963], [-5.77, 5.552, -1.963], [-9.616, 5.552, -1.963], [-9.616, -1.11, -1.963], [-1.923, 5.552, -1.963], [-3.846, 0.0, -1.178], [-5.77, 3.331, -1.178], [-1.923, 9.993, -1.178], [-1.923, 3.331, -1.178], [-3.846, 6.662, -1.178], [-7.693, 6.662, -1.178], [-7.693, 0.0, -1.178], [-9.616, 3.331, -1.178], [-3.846, 0.0, 1.178], [-5.77, 3.331, 1.178], [-1.923, 9.993, 1.178], [-1.923, 3.331, 1.178], [-3.846, 6.662, 1.178], [-7.693, 6.662, 1.178], [-7.693, 0.0, 1.178], [-9.616, 3.331, 1.178], [-1.923, 1.11, 1.963], [-3.846, 4.442, 1.963], [-7.693, -2.221, 1.963], [-9.616, 1.11, 1.963], [-1.923, 7.773, 1.963], [-5.77, 7.773, 1.963], [-5.77, 1.11, 1.963], [-7.693, 4.442, 1.963], [-1.923, 1.11, 4.318], [-3.846, 4.442, 4.318], [-7.693, -2.221, 4.318], [-9.616, 1.11, 4.318], [-1.923, 7.773, 4.318], [-5.77, 7.773, 4.318], [-5.77, 1.11, 4.318], [-7.693, 4.442, 4.318], [-9.616, -1.11, 5.104], [-1.923, 5.552, 5.104], [-5.77, -1.11, 5.104], [-7.693, 2.221, 5.104], [-9.616, 5.552, 5.104], [-3.846, 8.883, 5.104], [-3.846, 2.221, 5.104], [-5.77, 5.552, 5.104], [-3.833, 8.934, 7.425], [-9.651, 5.566, 7.425], [-5.835, 5.571, 7.433], [-1.986, 5.554, 7.461], [-3.817, 2.206, 7.488], [-9.55, -1.145, 7.496], [-5.785, -1.169, 7.492], [-7.674, 2.205, 7.526], [-9.663, 3.343, 8.152], [-3.932, 6.724, 8.166], [-5.721, 3.378, 8.257], [-1.812, 3.344, 8.286], [-3.852, -0.061, 8.28], [-7.757, 6.591, 8.333], [-7.644, -0.021, 8.349], [-1.926, 9.959, 8.347], [-3.439, 2.179, 10.138], [-4.319, 7.396, 10.355], [-10.142, 3.626, 10.385], [-5.308, 3.893, 10.52], [-1.377, 3.614, 10.634], [-3.796, -0.454, 10.626], [-8.121, 5.835, 10.694], [-7.458, -0.06, 10.71], [-1.954, 9.634, 10.729], [-2.567, 6.487, 11.703], [-7.81, -2.293, 11.747], [-1.588, 1.456, 11.766], [-6.15, 7.062, 11.788], [-8.669, 2.562, 11.845], [-5.329, 1.944, 11.865], [-3.187, 3.774, 12.418], [-3.905, 8.843, 12.397], [-5.64, -0.682, 12.405], [-10.158, 4.948, 12.463], [-9.242, -0.115, 12.476], [-6.687, 4.27, 12.549], [-3.534, 1.014, 13.384], [-4.544, 5.969, 13.412], [-1.014, 5.418, 13.439], [-8.09, 6.579, 13.444], [-7.139, 1.513, 13.511], [-9.606, -2.83, 13.514], [-5.912, 8.264, 14.253], [-2.425, 7.692, 14.294], [-1.497, 2.738, 14.307], [-5.012, 3.246, 14.321], [-7.548, -1.133, 14.316], [-8.574, 3.805, 14.335], [-6.441, 5.49, 15.226], [-5.43, 0.494, 15.23], [-1.938, -0.046, 15.234], [-2.927, 4.949, 15.235], [-9.03, 1.055, 15.275], [-9.943, 6.054, 15.265], [-6.91, 2.71, 16.097], [-7.844, 7.728, 16.065], [-10.446, 3.275, 16.109], [-9.467, -1.704, 16.089], [-4.33, 7.169, 16.07], [-3.372, 2.166, 16.083], [-4.81, 4.377, 16.999], [-3.831, -0.614, 16.989], [-8.327, 4.935, 17.012], [-7.359, -0.054, 16.989], [-2.237, 8.832, 16.997], [-1.313, 3.834, 17.006], [-6.222, 6.639, 17.885], [-5.265, 1.635, 17.897], [-9.752, 7.201, 17.885], [-8.809, 2.193, 17.91], [-1.748, 1.093, 17.897], [-2.724, 6.086, 17.907], [-6.696, 3.886, 18.797], [-5.725, -1.104, 18.788], [-10.237, 4.442, 18.812], [-9.286, -0.537, 18.78], [-4.124, 8.345, 18.785], [-3.185, 3.335, 18.817], [-7.172, 1.097, 19.684], [-8.117, 6.113, 19.676], [-1.108, 4.994, 19.71], [-0.113, 0.007, 19.686], [-4.613, 5.548, 19.7], [-3.636, 0.557, 19.697], [-5.086, 2.775, 20.564], [-5.99, 7.795, 20.548], [-8.578, 3.313, 20.56], [-7.664, -1.63, 20.51], [-2.547, 7.23, 20.591], [-1.552, 2.229, 20.588]]}, "structure_relaxed_in_r2scan": {"lattice_angstrom": [[-1.923, 9.993, 0.0], [-9.616, -3.331, 0.0], [4.102, 1.986, 35.884]], "species": ["Al", "Al", "Al", "Al", "Al", "Al", "Al", "Al", "Al", "Al", "Al", "Al", "Ti", "Ti", "Ti", "Ti", "Ti", "Ti", "Al", "Al", "Al", "Al", "Al", "Al", "Si", "Si", "Si", "Si", "Si", "Si", "Si", "Si", "Ti", "Ti", "Si", "Si", "Si", "Si", "Si", "Si", "Si", "Si", "Si", "Si", "Si", "Si", "Si", "Si", "Si", "Si", "Si", "Si", "Si", "Si", "Si", "Si", "Si", "Si", "Si", "Si", "Si", "Si", "Si", "Si", "Si", "Si", "Si", "Si", "Si", "Si", "Si", "Si", "Si", "Si", "Si", "Si", "Si", "Si", "Si", "Si", "Si", "Si", "Si", "Si", "Si", "Si", "Si", "Si", "Si", "Si", "Si", "Si", "Si", "Si", "Si", "Si", "Si", "Si", "Si", "Si", "Si", "Si", "Si", "Si", "Si", "Si", "Si", "Si", "Si", "Si", "Si", "Si", "Si", "Si", "Si", "Si", "Si", "Si", "Si", "Si", "Si", "Si", "Si", "Si", "Si", "Si", "Si", "Si", "Si", "Si", "Al", "Si", "Si", "Si", "Si", "Si", "Al", "Si", "Si", "Si", "Si", "Si", "Si", "Si", "Si", "Ti", "Ti", "Ti", "Ti", "Ti", "Ti", "Al", "Al", "Al", "Al", "Al", "Al", "Al", "Al", "Al", "Al", "Al", "Al", "Al", "Al", "Al", "Al", "Al", "Al", "Ti", "Ti", "Ti", "Ti", "Ti", "Ti", "Al", "Al", "Al", "Al", "Al", "Al", "Al", "Al", "Al", "Al", "Al", "Al", "Al", "Al", "Al", "Al", "Al", "Al", "Ti", "Ti", "Ti", "Ti", "Ti", "Ti", "Al", "Al", "Al", "Al", "Al", "Al"], "cartesian_positions_angstrom": [[-4.508, 6.875, -14.382], [-9.638, -1.992, -14.366], [-3.586, 1.906, -14.346], [-7.986, 7.494, -14.344], [-10.586, 3.021, -14.333], [-7.149, 2.45, -14.285], [-2.443, 8.625, -13.632], [-4.982, 4.171, -13.531], [-1.48, 3.514, -13.496], [-3.939, -0.872, -13.481], [-7.586, -0.303, -13.5], [-8.56, 4.706, -13.432], [-2.859, 5.747, -12.58], [-1.936, 0.829, -12.542], [-9.884, 6.93, -12.542], [-6.331, 6.384, -12.445], [-5.512, 1.355, -12.451], [-9.093, 1.884, -12.345], [-5.866, -1.327, -11.717], [-3.481, 2.988, -11.72], [-6.859, 3.675, -11.695], [-10.707, 4.332, -11.68], [-9.428, -0.909, -11.671], [-4.012, 8.212, -11.606], [-3.79, 0.055, -10.833], [-1.523, 4.099, -10.805], [-0.202, -0.015, -10.771], [-7.459, 0.453, -10.726], [-8.176, 5.803, -10.75], [-4.375, 5.977, -10.617], [-8.916, 3.455, -10.313], [-5.395, 2.255, -10.192], [-7.615, -2.176, -9.906], [-6.144, 7.611, -9.889], [-1.877, 3.452, -8.433], [-3.85, 0.088, -8.383], [-0.07, 0.027, -8.379], [-3.926, 6.644, -8.36], [-7.65, 0.141, -8.331], [-7.815, 6.598, -8.297], [-5.722, 3.305, -8.151], [-9.604, 3.336, -8.12], [-1.931, 1.201, -7.553], [-1.973, 7.805, -7.528], [-3.802, 4.47, -7.466], [-9.609, 1.108, -7.447], [-5.732, 1.089, -7.401], [-5.805, 7.829, -7.439], [-7.682, 4.434, -7.417], [-7.749, -2.154, -7.435], [-7.693, -2.221, -5.104], [-9.616, 1.11, -5.104], [-5.77, 7.773, -5.104], [-5.77, 1.11, -5.104], [-7.693, 4.442, -5.104], [-1.923, 7.773, -5.104], [-1.923, 1.11, -5.104], [-3.846, 4.442, -5.104], [-5.77, -1.11, -4.318], [-7.693, 2.221, -4.318], [-3.846, 8.883, -4.318], [-3.846, 2.221, -4.318], [-5.77, 5.552, -4.318], [-9.616, 5.552, -4.318], [-9.616, -1.11, -4.318], [-1.923, 5.552, -4.318], [-5.77, -1.11, -1.963], [-7.693, 2.221, -1.963], [-3.846, 8.883, -1.963], [-3.846, 2.221, -1.963], [-5.77, 5.552, -1.963], [-9.616, 5.552, -1.963], [-9.616, -1.11, -1.963], [-1.923, 5.552, -1.963], [-3.846, 0.0, -1.178], [-5.77, 3.331, -1.178], [-1.923, 9.993, -1.178], [-1.923, 3.331, -1.178], [-3.846, 6.662, -1.178], [-7.693, 6.662, -1.178], [-7.693, 0.0, -1.178], [-9.616, 3.331, -1.178], [-3.846, 0.0, 1.178], [-5.77, 3.331, 1.178], [-1.923, 9.993, 1.178], [-1.923, 3.331, 1.178], [-3.846, 6.662, 1.178], [-7.693, 6.662, 1.178], [-7.693, 0.0, 1.178], [-9.616, 3.331, 1.178], [-1.923, 1.11, 1.963], [-3.846, 4.442, 1.963], [-7.693, -2.221, 1.963], [-9.616, 1.11, 1.963], [-1.923, 7.773, 1.963], [-5.77, 7.773, 1.963], [-5.77, 1.11, 1.963], [-7.693, 4.442, 1.963], [-1.923, 1.11, 4.318], [-3.846, 4.442, 4.318], [-7.693, -2.221, 4.318], [-9.616, 1.11, 4.318], [-1.923, 7.773, 4.318], [-5.77, 7.773, 4.318], [-5.77, 1.11, 4.318], [-7.693, 4.442, 4.318], [-9.616, -1.11, 5.104], [-1.923, 5.552, 5.104], [-5.77, -1.11, 5.104], [-7.693, 2.221, 5.104], [-9.616, 5.552, 5.104], [-3.846, 8.883, 5.104], [-3.846, 2.221, 5.104], [-5.77, 5.552, 5.104], [-3.844, 8.907, 7.412], [-9.639, 5.542, 7.417], [-5.827, 5.537, 7.437], [-1.976, 5.534, 7.458], [-3.822, 2.166, 7.478], [-9.565, -1.169, 7.5], [-5.788, -1.211, 7.469], [-7.665, 2.186, 7.533], [-9.659, 3.323, 8.153], [-3.926, 6.698, 8.167], [-5.708, 3.34, 8.281], [-1.819, 3.323, 8.308], [-3.873, -0.099, 8.252], [-7.746, 6.56, 8.347], [-7.642, -0.056, 8.324], [-1.928, 9.918, 8.333], [-3.418, 2.258, 10.205], [-4.236, 7.51, 10.332], [-10.253, 3.67, 10.361], [-5.31, 3.936, 10.534], [-1.356, 3.708, 10.651], [-3.871, -0.3, 10.607], [-7.98, 5.774, 10.716], [-7.464, -0.173, 10.674], [-1.996, 9.397, 10.678], [-2.565, 6.42, 11.712], [-7.793, -2.321, 11.769], [-1.581, 1.528, 11.815], [-6.106, 7.183, 11.798], [-8.683, 2.731, 11.862], [-5.298, 1.998, 11.913], [-3.173, 3.794, 12.452], [-3.938, 8.885, 12.38], [-5.647, -0.662, 12.421], [-10.131, 5.005, 12.472], [-9.229, -0.109, 12.463], [-6.651, 4.276, 12.589], [-3.52, 1.08, 13.435], [-4.561, 6.007, 13.452], [-0.987, 5.462, 13.476], [-8.045, 6.628, 13.458], [-7.148, 1.574, 13.508], [-9.602, -2.789, 13.517], [-5.897, 8.324, 14.28], [-2.423, 7.743, 14.29], [-1.472, 2.791, 14.331], [-4.983, 3.3, 14.36], [-7.534, -1.094, 14.328], [-8.576, 3.87, 14.353], [-6.433, 5.51, 15.268], [-5.445, 0.525, 15.264], [-1.924, -0.023, 15.271], [-2.912, 4.978, 15.261], [-9.016, 1.077, 15.315], [-9.935, 6.09, 15.28], [-6.914, 2.745, 16.11], [-7.831, 7.754, 16.094], [-10.443, 3.299, 16.134], [-9.454, -1.687, 16.113], [-4.318, 7.193, 16.104], [-3.362, 2.179, 16.116], [-4.797, 4.394, 17.035], [-3.824, -0.583, 17.023], [-8.328, 4.959, 17.042], [-7.348, -0.038, 17.033], [-2.219, 8.857, 17.03], [-1.307, 3.854, 17.04], [-6.213, 6.648, 17.911], [-5.268, 1.653, 17.926], [-9.736, 7.218, 17.915], [-8.812, 2.209, 17.938], [-1.74, 1.106, 17.925], [-2.718, 6.101, 17.933], [-6.7, 3.882, 18.823], [-5.715, -1.111, 18.822], [-10.237, 4.437, 18.838], [-9.29, -0.542, 18.815], [-4.121, 8.342, 18.814], [-3.187, 3.325, 18.851], [-7.175, 1.092, 19.719], [-8.113, 6.101, 19.714], [-1.112, 4.997, 19.738], [-0.103, 0.01, 19.703], [-4.609, 5.546, 19.727], [-3.631, 0.557, 19.725], [-5.096, 2.758, 20.594], [-5.981, 7.784, 20.589], [-8.584, 3.305, 20.594], [-7.659, -1.637, 20.54], [-2.541, 7.214, 20.616], [-1.544, 2.212, 20.624]]}}, {"contact_face": "(112)", "contact_strains_percent": [6.7, -1.3], "area_angstrom2": 115.3, "formula": "Al70Si145Ti24", "electron_barrier_eV": 0.5, "hole_barrier_eV": 0.62, "interface_energy_J_per_m2": 1.1, "k_mesh": [4, 4, 1], "largest_force_eV_per_angstrom": 0.058, "relaxation_settled": true, "thickest_mixed_layer_angstrom": 0.4, "contact_atoms": 94, "contact_atoms_over_3.6_angstrom_from_the_semiconductors": 61, "structure_from_the_learned_potential": {"lattice_angstrom": [[11.539, 0.0, 0.0], [-5.77, 9.993, 0.0], [5.104, -4.161, 38.738]], "species": ["Al", "Al", "Al", "Al", "Al", "Al", "Ti", "Al", "Al", "Al", "Al", "Ti", "Al", "Ti", "Al", "Ti", "Ti", "Al", "Al", "Al", "Al", "Al", "Al", "Al", "Al", "Al", "Al", "Ti", "Ti", "Al", "Ti", "Ti", "Si", "Si", "Si", "Si", "Si", "Si", "Si", "Si", "Si", "Si", "Si", "Si", "Si", "Si", "Si", "Si", "Si", "Si", "Si", "Si", "Si", "Si", "Si", "Si", "Si", "Si", "Si", "Si", "Si", "Si", "Si", "Si", "Si", "Si", "Si", "Si", "Si", "Si", "Si", "Si", "Si", "Si", "Si", "Si", "Si", "Si", "Si", "Si", "Si", "Si", "Si", "Si", "Si", "Si", "Si", "Si", "Si", "Si", "Si", "Si", "Si", "Si", "Si", "Si", "Si", "Si", "Si", "Si", "Si", "Si", "Si", "Si", "Si", "Si", "Si", "Si", "Si", "Si", "Si", "Si", "Si", "Si", "Si", "Si", "Si", "Si", "Si", "Si", "Si", "Si", "Si", "Si", "Si", "Si", "Si", "Si", "Si", "Si", "Si", "Si", "Si", "Si", "Si", "Si", "Si", "Si", "Si", "Si", "Si", "Si", "Si", "Si", "Si", "Si", "Si", "Si", "Si", "Si", "Si", "Si", "Si", "Si", "Si", "Si", "Si", "Si", "Si", "Si", "Si", "Si", "Si", "Si", "Si", "Si", "Si", "Si", "Si", "Si", "Si", "Si", "Si", "Si", "Si", "Si", "Ti", "Ti", "Al", "Al", "Al", "Al", "Al", "Al", "Al", "Al", "Al", "Al", "Al", "Si", "Ti", "Ti", "Ti", "Ti", "Ti", "Al", "Al", "Al", "Al", "Al", "Al", "Al", "Al", "Al", "Al", "Al", "Al", "Ti", "Ti", "Ti", "Ti", "Al", "Al", "Al", "Al", "Al", "Al", "Al", "Al", "Al", "Al", "Al", "Al", "Ti", "Ti", "Ti", "Ti", "Al", "Al", "Al", "Al", "Al", "Al", "Al", "Al", "Al", "Al", "Al", "Al"], "cartesian_positions_angstrom": [[1.872, 2.641, -16.065], [0.427, 0.133, -16.024], [-1.004, 2.642, -16.034], [6.205, 5.09, -16.025], [4.783, 2.629, -15.996], [-2.423, 5.15, -15.993], [7.67, 2.634, -16.009], [-3.864, 7.607, -15.98], [6.238, 0.136, -15.962], [-0.966, 7.614, -15.964], [9.06, 0.134, -15.962], [3.335, 0.115, -15.933], [3.364, 5.154, -15.9], [4.778, 7.608, -15.922], [1.939, 7.647, -15.842], [0.47, 5.153, -15.884], [0.595, 1.939, -13.852], [3.434, 1.899, -13.839], [7.802, 4.404, -13.827], [-3.833, 9.364, -13.786], [-0.817, 9.378, -13.787], [4.872, 9.405, -13.777], [6.36, 6.76, -13.787], [9.297, 1.919, -13.754], [2.069, 4.301, -13.713], [6.375, 1.912, -13.73], [-0.924, 4.325, -13.709], [5.024, 4.282, -13.671], [-2.25, 6.864, -13.695], [0.612, 6.98, -13.59], [3.439, 6.771, -13.459], [2.021, 9.573, -13.46], [5.698, 5.624, -11.48], [7.779, 2.076, -11.477], [0.044, 8.849, -11.45], [3.86, 8.82, -11.45], [1.918, 5.593, -11.439], [-1.898, 5.483, -11.447], [3.849, 2.28, -11.426], [0.002, 2.24, -11.414], [-3.767, 8.881, -11.371], [5.845, 3.324, -10.763], [7.701, 6.636, -10.673], [-5.745, 9.981, -10.64], [3.922, 0.047, -10.613], [1.917, 3.358, -10.584], [-0.029, 6.64, -10.577], [9.625, 3.284, -10.573], [1.967, 9.916, -10.564], [3.817, 6.649, -10.533], [5.786, 3.355, -8.334], [-3.837, 6.656, -8.284], [5.781, 9.984, -8.268], [3.868, 0.02, -8.248], [1.925, 3.347, -8.232], [-0.006, 6.665, -8.222], [9.604, 3.324, -8.226], [1.932, 9.976, -8.212], [3.84, 6.669, -8.191], [5.783, 1.139, -7.478], [1.928, 1.116, -7.469], [3.863, 4.432, -7.468], [7.689, 4.447, -7.468], [5.787, 7.773, -7.467], [-1.928, 7.784, -7.468], [9.634, 1.098, -7.461], [-0.005, 4.441, -7.456], [1.913, 7.765, -7.439], [7.693, 4.442, -5.104], [5.77, 7.773, -5.104], [9.616, 1.11, -5.104], [0.0, 4.442, -5.104], [-1.923, 7.773, -5.104], [1.923, 1.11, -5.104], [3.846, 4.442, -5.104], [1.923, 7.773, -5.104], [5.77, 1.11, -5.104], [-1.923, 5.552, -4.318], [-3.846, 8.883, -4.318], [0.0, 2.221, -4.318], [1.923, 5.552, -4.318], [0.0, 8.883, -4.318], [3.846, 2.221, -4.318], [5.77, 5.552, -4.318], [3.846, 8.883, -4.318], [7.693, 2.221, -4.318], [-1.923, 5.552, -1.963], [-3.846, 8.883, -1.963], [0.0, 2.221, -1.963], [1.923, 5.552, -1.963], [0.0, 8.883, -1.963], [3.846, 2.221, -1.963], [5.77, 5.552, -1.963], [3.846, 8.883, -1.963], [7.693, 2.221, -1.963], [0.0, 6.662, -1.178], [-1.923, 9.993, -1.178], [1.923, 3.331, -1.178], [3.846, 6.662, -1.178], [1.923, 9.993, -1.178], [5.77, 3.331, -1.178], [-3.846, 6.662, -1.178], [0.0, 0.0, -1.178], [-1.923, 3.331, -1.178], [0.0, 6.662, 1.178], [-1.923, 9.993, 1.178], [1.923, 3.331, 1.178], [3.846, 6.662, 1.178], [1.923, 9.993, 1.178], [5.77, 3.331, 1.178], [-3.846, 6.662, 1.178], [5.77, 9.993, 1.178], [-1.923, 3.331, 1.178], [1.923, 7.773, 1.963], [5.77, 1.11, 1.963], [3.846, 4.442, 1.963], [5.77, 7.773, 1.963], [9.616, 1.11, 1.963], [7.693, 4.442, 1.963], [-1.923, 7.773, 1.963], [1.923, 1.11, 1.963], [0.0, 4.442, 1.963], [1.923, 7.773, 4.318], [5.77, 1.11, 4.318], [3.846, 4.442, 4.318], [5.77, 7.773, 4.318], [9.616, 1.11, 4.318], [7.693, 4.442, 4.318], [-1.923, 7.773, 4.318], [1.923, 1.11, 4.318], [0.0, 4.442, 4.318], [3.846, 8.883, 5.104], [7.693, 2.221, 5.104], [5.77, 5.552, 5.104], [-3.846, 8.883, 5.104], [0.0, 2.221, 5.104], [-1.923, 5.552, 5.104], [0.0, 8.883, 5.104], [3.846, 2.221, 5.104], [1.923, 5.552, 5.104], [3.845, 2.208, 7.448], [-0.004, 8.89, 7.454], [1.92, 5.551, 7.455], [0.001, 2.2, 7.465], [-3.875, 8.878, 7.468], [-1.938, 5.554, 7.466], [5.778, 5.556, 7.468], [7.684, 2.216, 7.471], [3.845, 8.891, 7.478], [1.927, 3.322, 8.205], [-0.007, 6.668, 8.207], [-1.95, 9.975, 8.222], [-1.914, 3.326, 8.223], [3.848, 6.662, 8.231], [5.75, 3.335, 8.231], [1.916, 9.985, 8.266], [-3.851, 6.675, 8.297], [5.762, 9.986, 8.328], [1.905, 3.328, 10.548], [-0.013, 6.646, 10.552], [-1.964, 9.966, 10.57], [-1.913, 3.34, 10.574], [5.736, 3.327, 10.582], [3.84, 6.659, 10.604], [1.881, 9.98, 10.637], [-3.838, 6.672, 10.702], [11.521, 0.016, 10.754], [7.687, 4.407, 11.371], [5.684, 1.097, 11.402], [0.022, 4.451, 11.407], [3.787, 4.458, 11.431], [1.908, 7.707, 11.435], [9.548, 1.15, 11.457], [1.96, 1.156, 11.486], [-1.866, 7.772, 11.499], [5.722, 7.74, 11.554], [3.438, 6.425, 13.523], [-0.954, 3.818, 13.704], [1.972, 4.018, 13.664], [0.617, 6.314, 13.665], [3.56, 1.417, 13.674], [-0.826, 8.964, 13.688], [4.961, 3.923, 13.705], [2.057, 8.947, 13.709], [-2.19, 6.411, 13.741], [4.865, 8.947, 13.75], [6.346, 6.38, 13.755], [0.734, 1.526, 13.763], [7.728, 3.852, 13.777], [9.089, 1.412, 13.8], [6.276, 1.345, 13.836], [10.785, 0.692, 15.837], [3.561, 3.146, 15.894], [0.688, 8.154, 15.888], [7.918, 5.68, 15.9], [6.508, 8.187, 15.899], [2.186, 5.687, 15.942], [5.02, 5.674, 15.946], [-0.694, 5.631, 15.964], [0.691, 3.22, 15.965], [3.6, 8.148, 15.947], [9.377, 3.197, 16.006], [-2.159, 8.116, 15.958], [2.13, 0.694, 15.965], [5.012, 0.649, 16.026], [6.448, 3.174, 16.005], [7.91, 0.656, 16.01], [5.197, 7.424, 18.221], [8.083, 2.43, 18.242], [-2.033, 9.922, 18.209], [0.887, 4.93, 18.237], [-3.465, 7.43, 18.205], [-0.556, 2.434, 18.224], [0.874, 9.93, 18.245], [3.766, 4.922, 18.214], [-2.001, 4.938, 18.237], [-4.909, 9.924, 18.191], [2.316, 7.438, 18.205], [5.2, 2.435, 18.248], [-0.557, 7.432, 18.204], [2.326, 2.441, 18.211], [3.794, 9.94, 18.204], [6.665, 4.947, 18.231], [2.513, 9.211, 20.473], [5.404, 4.201, 20.51], [1.06, 1.705, 20.471], [-1.837, 6.699, 20.472], [5.386, 9.192, 20.469], [8.263, 4.202, 20.526], [3.949, 1.71, 20.502], [1.054, 6.701, 20.474], [6.821, 6.704, 20.491], [9.71, 1.7, 20.503], [-0.392, 9.21, 20.475], [2.51, 4.194, 20.503], [-3.277, 9.204, 20.473], [-0.395, 4.191, 20.506], [6.829, 1.708, 20.552], [3.926, 6.685, 20.499]]}, "structure_relaxed_in_r2scan": {"lattice_angstrom": [[11.539, 0.0, 0.0], [-5.77, 9.993, 0.0], [5.098, -4.165, 38.754]], "species": ["Al", "Al", "Al", "Al", "Al", "Al", "Ti", "Al", "Al", "Al", "Al", "Ti", "Al", "Ti", "Al", "Ti", "Ti", "Al", "Al", "Al", "Al", "Al", "Al", "Al", "Al", "Al", "Al", "Ti", "Ti", "Al", "Ti", "Ti", "Si", "Si", "Si", "Si", "Si", "Si", "Si", "Si", "Si", "Si", "Si", "Si", "Si", "Si", "Si", "Si", "Si", "Si", "Si", "Si", "Si", "Si", "Si", "Si", "Si", "Si", "Si", "Si", "Si", "Si", "Si", "Si", "Si", "Si", "Si", "Si", "Si", "Si", "Si", "Si", "Si", "Si", "Si", "Si", "Si", "Si", "Si", "Si", "Si", "Si", "Si", "Si", "Si", "Si", "Si", "Si", "Si", "Si", "Si", "Si", "Si", "Si", "Si", "Si", "Si", "Si", "Si", "Si", "Si", "Si", "Si", "Si", "Si", "Si", "Si", "Si", "Si", "Si", "Si", "Si", "Si", "Si", "Si", "Si", "Si", "Si", "Si", "Si", "Si", "Si", "Si", "Si", "Si", "Si", "Si", "Si", "Si", "Si", "Si", "Si", "Si", "Si", "Si", "Si", "Si", "Si", "Si", "Si", "Si", "Si", "Si", "Si", "Si", "Si", "Si", "Si", "Si", "Si", "Si", "Si", "Si", "Si", "Si", "Si", "Si", "Si", "Si", "Si", "Si", "Si", "Si", "Si", "Si", "Si", "Si", "Si", "Si", "Si", "Si", "Si", "Si", "Si", "Si", "Si", "Ti", "Ti", "Al", "Al", "Al", "Al", "Al", "Al", "Al", "Al", "Al", "Al", "Al", "Si", "Ti", "Ti", "Ti", "Ti", "Ti", "Al", "Al", "Al", "Al", "Al", "Al", "Al", "Al", "Al", "Al", "Al", "Al", "Ti", "Ti", "Ti", "Ti", "Al", "Al", "Al", "Al", "Al", "Al", "Al", "Al", "Al", "Al", "Al", "Al", "Ti", "Ti", "Ti", "Ti", "Al", "Al", "Al", "Al", "Al", "Al", "Al", "Al", "Al", "Al", "Al", "Al"], "cartesian_positions_angstrom": [[1.853, 2.65, -16.081], [0.427, 0.131, -16.037], [-1.021, 2.676, -16.052], [6.198, 5.098, -16.041], [4.768, 2.648, -16.015], [-2.418, 5.154, -16.002], [7.651, 2.649, -16.042], [-3.864, 7.625, -15.98], [6.235, 0.145, -15.975], [-0.99, 7.631, -15.977], [9.054, 0.148, -15.955], [3.318, 0.138, -15.958], [3.36, 5.157, -15.921], [4.768, 7.609, -15.922], [1.922, 7.674, -15.858], [0.465, 5.178, -15.905], [0.586, 1.973, -13.873], [3.407, 1.912, -13.852], [7.793, 4.4, -13.848], [-3.874, 9.368, -13.791], [-0.852, 9.376, -13.808], [4.857, 9.45, -13.778], [6.356, 6.737, -13.808], [9.271, 1.956, -13.798], [2.06, 4.312, -13.733], [6.328, 1.919, -13.786], [-0.919, 4.351, -13.693], [5.012, 4.3, -13.701], [-2.26, 6.865, -13.689], [0.587, 6.99, -13.621], [3.39, 6.763, -13.467], [1.994, 9.619, -13.41], [5.711, 5.629, -11.499], [7.793, 2.088, -11.521], [0.021, 8.81, -11.479], [3.874, 8.823, -11.473], [1.912, 5.569, -11.455], [-1.864, 5.488, -11.437], [3.851, 2.259, -11.423], [0.031, 2.19, -11.418], [-3.754, 8.873, -11.366], [5.862, 3.319, -10.77], [7.71, 6.626, -10.658], [-5.735, 9.956, -10.594], [3.925, 0.028, -10.59], [1.926, 3.343, -10.564], [-0.011, 6.628, -10.535], [9.658, 3.266, -10.577], [1.961, 9.924, -10.598], [3.814, 6.64, -10.543], [5.785, 3.358, -8.336], [-3.831, 6.651, -8.272], [5.778, 9.962, -8.24], [3.87, 0.018, -8.237], [1.929, 3.34, -8.22], [0.003, 6.657, -8.195], [9.612, 3.319, -8.231], [1.928, 9.973, -8.232], [3.839, 6.67, -8.199], [5.782, 1.14, -7.483], [1.925, 1.11, -7.463], [3.86, 4.435, -7.468], [7.694, 4.441, -7.47], [5.787, 7.758, -7.456], [-1.923, 7.782, -7.463], [9.631, 1.096, -7.464], [-0.001, 4.432, -7.446], [1.915, 7.766, -7.436], [7.693, 4.442, -5.104], [5.77, 7.773, -5.104], [9.616, 1.11, -5.104], [0.0, 4.442, -5.104], [-1.923, 7.773, -5.104], [1.923, 1.11, -5.104], [3.846, 4.442, -5.104], [1.923, 7.773, -5.104], [5.77, 1.11, -5.104], [-1.923, 5.552, -4.318], [-3.846, 8.883, -4.318], [0.0, 2.221, -4.318], [1.923, 5.552, -4.318], [0.0, 8.883, -4.318], [3.846, 2.221, -4.318], [5.77, 5.552, -4.318], [3.846, 8.883, -4.318], [7.693, 2.221, -4.318], [-1.923, 5.552, -1.963], [-3.846, 8.883, -1.963], [0.0, 2.221, -1.963], [1.923, 5.552, -1.963], [0.0, 8.883, -1.963], [3.846, 2.221, -1.963], [5.77, 5.552, -1.963], [3.846, 8.883, -1.963], [7.693, 2.221, -1.963], [0.0, 6.662, -1.178], [-1.923, 9.993, -1.178], [1.923, 3.331, -1.178], [3.846, 6.662, -1.178], [1.923, 9.993, -1.178], [5.77, 3.331, -1.178], [-3.846, 6.662, -1.178], [0.0, 0.0, -1.178], [-1.923, 3.331, -1.178], [0.0, 6.662, 1.178], [-1.923, 9.993, 1.178], [1.923, 3.331, 1.178], [3.846, 6.662, 1.178], [1.923, 9.993, 1.178], [5.77, 3.331, 1.178], [-3.846, 6.662, 1.178], [5.77, 9.993, 1.178], [-1.923, 3.331, 1.178], [1.923, 7.773, 1.963], [5.77, 1.11, 1.963], [3.846, 4.442, 1.963], [5.77, 7.773, 1.963], [9.616, 1.11, 1.963], [7.693, 4.442, 1.963], [-1.923, 7.773, 1.963], [1.923, 1.11, 1.963], [0.0, 4.442, 1.963], [1.923, 7.773, 4.318], [5.77, 1.11, 4.318], [3.846, 4.442, 4.318], [5.77, 7.773, 4.318], [9.616, 1.11, 4.318], [7.693, 4.442, 4.318], [-1.923, 7.773, 4.318], [1.923, 1.11, 4.318], [0.0, 4.442, 4.318], [3.846, 8.883, 5.104], [7.693, 2.221, 5.104], [5.77, 5.552, 5.104], [-3.846, 8.883, 5.104], [0.0, 2.221, 5.104], [-1.923, 5.552, 5.104], [0.0, 8.883, 5.104], [3.846, 2.221, 5.104], [1.923, 5.552, 5.104], [3.852, 2.208, 7.442], [-0.001, 8.89, 7.447], [1.921, 5.548, 7.456], [0.007, 2.198, 7.464], [-3.872, 8.874, 7.474], [-1.934, 5.558, 7.466], [5.781, 5.554, 7.466], [7.694, 2.222, 7.465], [3.854, 8.889, 7.469], [1.933, 3.318, 8.204], [-0.004, 6.672, 8.205], [-1.944, 9.977, 8.219], [-1.903, 3.33, 8.221], [3.85, 6.661, 8.228], [5.757, 3.335, 8.222], [1.928, 9.986, 8.232], [-3.852, 6.669, 8.307], [5.762, 9.984, 8.333], [1.906, 3.302, 10.541], [-0.024, 6.648, 10.544], [-1.945, 9.966, 10.563], [-1.902, 3.337, 10.575], [5.733, 3.309, 10.566], [3.807, 6.629, 10.589], [1.885, 9.968, 10.583], [-3.859, 6.657, 10.716], [11.509, -0.012, 10.765], [7.687, 4.383, 11.368], [5.707, 1.079, 11.393], [0.054, 4.463, 11.422], [3.782, 4.43, 11.44], [1.891, 7.713, 11.431], [9.535, 1.145, 11.453], [1.957, 1.125, 11.482], [-1.883, 7.772, 11.497], [5.683, 7.708, 11.576], [3.49, 6.442, 13.456], [-0.955, 3.819, 13.69], [1.986, 4.037, 13.695], [0.645, 6.343, 13.701], [3.572, 1.433, 13.686], [-0.803, 8.981, 13.691], [4.961, 3.932, 13.701], [2.051, 8.946, 13.691], [-2.14, 6.438, 13.76], [4.875, 8.965, 13.771], [6.351, 6.398, 13.789], [0.792, 1.559, 13.778], [7.744, 3.87, 13.794], [9.08, 1.43, 13.821], [6.289, 1.373, 13.83], [10.79, 0.708, 15.839], [3.549, 3.153, 15.907], [0.684, 8.149, 15.904], [7.927, 5.686, 15.906], [6.51, 8.202, 15.928], [2.208, 5.702, 15.941], [5.014, 5.687, 15.963], [-0.681, 5.638, 15.982], [0.7, 3.241, 15.986], [3.605, 8.139, 15.958], [9.404, 3.218, 16.013], [-2.171, 8.129, 15.953], [2.136, 0.683, 15.968], [5.03, 0.666, 16.02], [6.42, 3.217, 16.009], [7.932, 0.608, 16.011], [5.2, 7.426, 18.234], [8.079, 2.43, 18.227], [-2.028, 9.927, 18.212], [0.883, 4.93, 18.244], [-3.467, 7.436, 18.205], [-0.559, 2.432, 18.24], [0.861, 9.931, 18.244], [3.757, 4.919, 18.219], [-2.004, 4.939, 18.252], [-4.904, 9.926, 18.201], [2.311, 7.429, 18.207], [5.191, 2.433, 18.254], [-0.568, 7.428, 18.204], [2.315, 2.436, 18.213], [3.791, 9.937, 18.206], [6.655, 4.951, 18.236], [2.498, 9.203, 20.474], [5.385, 4.201, 20.521], [1.051, 1.703, 20.48], [-1.848, 6.706, 20.48], [5.37, 9.2, 20.469], [8.245, 4.209, 20.531], [3.943, 1.713, 20.503], [1.042, 6.689, 20.465], [6.816, 6.694, 20.494], [9.701, 1.698, 20.5], [-0.396, 9.219, 20.474], [2.492, 4.2, 20.508], [-3.279, 9.207, 20.471], [-0.414, 4.192, 20.516], [6.835, 1.719, 20.543], [3.917, 6.69, 20.494]]}}, {"contact_face": "(112)", "contact_strains_percent": [6.7, -1.3], "area_angstrom2": 115.3, "formula": "Al71Si144Ti25", "electron_barrier_eV": 0.5, "hole_barrier_eV": 0.62, "interface_energy_J_per_m2": 1.1, "rough_electron_barriers_at_the_semiconductors_upper_and_lower_faces_from_the_field_in_its_middle_eV": [0.44, 0.56], "k_mesh": [4, 4, 1], "largest_force_eV_per_angstrom": 0.076, "relaxation_settled": true, "thickest_mixed_layer_angstrom": 0.0, "contact_atoms": 96, "contact_atoms_over_3.6_angstrom_from_the_semiconductors": 64, "structure_from_the_learned_potential": {"lattice_angstrom": [[11.539, 0.0, 0.0], [-5.77, 9.993, 0.0], [3.281, 3.691, 38.783]], "species": ["Al", "Al", "Al", "Al", "Al", "Al", "Al", "Al", "Al", "Al", "Al", "Al", "Ti", "Ti", "Ti", "Ti", "Ti", "Al", "Al", "Al", "Al", "Al", "Al", "Al", "Al", "Al", "Al", "Al", "Al", "Ti", "Ti", "Ti", "Si", "Si", "Si", "Si", "Si", "Si", "Si", "Si", "Si", "Si", "Si", "Si", "Si", "Si", "Si", "Si", "Si", "Si", "Si", "Si", "Si", "Si", "Si", "Si", "Si", "Si", "Si", "Si", "Si", "Si", "Si", "Si", "Si", "Si", "Si", "Si", "Si", "Si", "Si", "Si", "Si", "Si", "Si", "Si", "Si", "Si", "Si", "Si", "Si", "Si", "Si", "Si", "Si", "Si", "Si", "Si", "Si", "Si", "Si", "Si", "Si", "Si", "Si", "Si", "Si", "Si", "Si", "Si", "Si", "Si", "Si", "Si", "Si", "Si", "Si", "Si", "Si", "Si", "Si", "Si", "Si", "Si", "Si", "Si", "Si", "Si", "Si", "Si", "Si", "Si", "Si", "Si", "Si", "Si", "Si", "Si", "Si", "Si", "Si", "Si", "Si", "Si", "Si", "Si", "Si", "Si", "Si", "Si", "Si", "Si", "Si", "Si", "Si", "Si", "Si", "Si", "Si", "Si", "Si", "Si", "Si", "Si", "Si", "Si", "Si", "Si", "Si", "Si", "Si", "Si", "Si", "Si", "Si", "Si", "Si", "Si", "Si", "Si", "Si", "Si", "Si", "Si", "Si", "Si", "Ti", "Ti", "Ti", "Al", "Ti", "Al", "Al", "Al", "Al", "Al", "Al", "Al", "Al", "Al", "Al", "Ti", "Al", "Al", "Ti", "Ti", "Ti", "Ti", "Al", "Al", "Al", "Al", "Al", "Al", "Al", "Al", "Al", "Al", "Al", "Al", "Al", "Al", "Ti", "Ti", "Ti", "Ti", "Al", "Al", "Al", "Al", "Al", "Al", "Al", "Al", "Al", "Al", "Al", "Al", "Ti", "Ti", "Ti", "Ti", "Al", "Al", "Al", "Al", "Al", "Al", "Al", "Al"], "cartesian_positions_angstrom": [[3.844, 9.778, -16.116], [5.303, 7.273, -16.058], [2.391, 7.278, -16.072], [5.272, 2.273, -16.035], [2.423, 2.273, -16.029], [3.846, 4.743, -16.041], [-3.356, 7.293, -15.987], [-0.49, 7.298, -15.995], [-1.922, 9.759, -16.018], [8.189, 2.292, -15.981], [-0.499, 2.293, -15.972], [-1.926, 4.778, -15.974], [6.747, 4.763, -15.955], [-4.826, 9.788, -15.95], [0.98, 9.79, -15.962], [0.944, 4.766, -15.956], [3.845, 8.34, -13.913], [2.43, 5.83, -13.819], [5.257, 5.828, -13.813], [-0.509, 5.818, -13.777], [-3.345, 5.812, -13.768], [2.476, 0.818, -13.772], [5.217, 0.819, -13.779], [8.261, 0.754, -13.758], [10.962, 0.751, -13.757], [6.695, 8.229, -13.742], [6.693, 3.191, -13.738], [0.997, 3.19, -13.739], [0.994, 8.232, -13.751], [3.846, 3.317, -13.758], [-1.924, 8.383, -13.662], [-1.925, 3.374, -13.535], [-1.914, 5.492, -11.514], [7.708, 2.249, -11.492], [0.0, 2.25, -11.49], [3.855, 8.953, -11.469], [-3.78, 8.873, -11.46], [-0.05, 8.869, -11.461], [3.855, 2.207, -11.424], [5.758, 5.562, -11.389], [1.955, 5.562, -11.39], [7.673, 0.008, -10.653], [0.035, 0.009, -10.651], [9.624, 3.303, -10.62], [7.714, 6.647, -10.622], [-0.001, 6.644, -10.619], [1.944, 3.342, -10.603], [5.766, 3.341, -10.602], [3.856, 6.729, -10.588], [-1.914, 10.008, -10.58], [7.676, 0.013, -8.273], [-5.74, 10.006, -8.272], [-3.826, 6.653, -8.253], [-0.006, 6.65, -8.251], [1.926, 3.332, -8.24], [9.62, 3.326, -8.241], [5.78, 3.33, -8.239], [3.852, 6.686, -8.236], [-1.918, 9.989, -8.223], [9.622, 1.095, -7.482], [1.917, 7.781, -7.471], [5.788, 7.78, -7.471], [3.853, 4.455, -7.468], [0.005, 4.437, -7.46], [7.698, 4.44, -7.46], [1.932, 1.117, -7.454], [5.772, 1.115, -7.454], [-1.916, 7.767, -7.455], [7.693, 4.442, -5.104], [5.77, 7.773, -5.104], [9.616, 1.11, -5.104], [0.0, 4.442, -5.104], [-1.923, 7.773, -5.104], [1.923, 1.11, -5.104], [3.846, 4.442, -5.104], [1.923, 7.773, -5.104], [5.77, 1.11, -5.104], [-1.923, 5.552, -4.318], [-3.846, 8.883, -4.318], [0.0, 2.221, -4.318], [1.923, 5.552, -4.318], [0.0, 8.883, -4.318], [3.846, 2.221, -4.318], [5.77, 5.552, -4.318], [3.846, 8.883, -4.318], [7.693, 2.221, -4.318], [-1.923, 5.552, -1.963], [-3.846, 8.883, -1.963], [0.0, 2.221, -1.963], [1.923, 5.552, -1.963], [0.0, 8.883, -1.963], [3.846, 2.221, -1.963], [5.77, 5.552, -1.963], [3.846, 8.883, -1.963], [7.693, 2.221, -1.963], [0.0, 6.662, -1.178], [-1.923, 9.993, -1.178], [1.923, 3.331, -1.178], [3.846, 6.662, -1.178], [1.923, 9.993, -1.178], [5.77, 3.331, -1.178], [-3.846, 6.662, -1.178], [0.0, 0.0, -1.178], [-1.923, 3.331, -1.178], [0.0, 6.662, 1.178], [-1.923, 9.993, 1.178], [1.923, 3.331, 1.178], [3.846, 6.662, 1.178], [1.923, 9.993, 1.178], [5.77, 3.331, 1.178], [-3.846, 6.662, 1.178], [5.77, 9.993, 1.178], [-1.923, 3.331, 1.178], [1.923, 7.773, 1.963], [5.77, 1.11, 1.963], [3.846, 4.442, 1.963], [5.77, 7.773, 1.963], [9.616, 1.11, 1.963], [7.693, 4.442, 1.963], [-1.923, 7.773, 1.963], [1.923, 1.11, 1.963], [0.0, 4.442, 1.963], [1.923, 7.773, 4.318], [5.77, 1.11, 4.318], [3.846, 4.442, 4.318], [5.77, 7.773, 4.318], [9.616, 1.11, 4.318], [7.693, 4.442, 4.318], [-1.923, 7.773, 4.318], [1.923, 1.11, 4.318], [0.0, 4.442, 4.318], [3.846, 8.883, 5.104], [7.693, 2.221, 5.104], [5.77, 5.552, 5.104], [-3.846, 8.883, 5.104], [0.0, 2.221, 5.104], [-1.923, 5.552, 5.104], [0.0, 8.883, 5.104], [3.846, 2.221, 5.104], [1.923, 5.552, 5.104], [-0.007, 8.888, 7.445], [3.849, 8.881, 7.448], [1.914, 5.535, 7.448], [-0.008, 2.212, 7.463], [5.763, 5.531, 7.471], [-1.953, 5.553, 7.474], [-3.858, 8.892, 7.472], [7.692, 2.233, 7.477], [3.854, 2.231, 7.48], [3.829, 6.659, 8.194], [-0.009, 6.665, 8.192], [1.922, 9.987, 8.195], [-1.92, 9.992, 8.24], [1.905, 3.317, 8.247], [7.664, 6.678, 8.263], [-1.911, 3.334, 8.273], [11.524, 0.002, 8.282], [5.776, 3.321, 8.323], [3.809, 6.633, 10.523], [-0.021, 6.666, 10.528], [1.948, 9.954, 10.532], [-1.897, 9.991, 10.608], [1.929, 3.332, 10.605], [7.641, 6.691, 10.632], [-1.884, 3.32, 10.662], [0.011, 0.014, 10.683], [5.772, 3.303, 10.734], [1.916, 7.754, 11.42], [-1.942, 7.766, 11.416], [5.667, 7.777, 11.427], [7.758, 4.468, 11.415], [3.8, 4.465, 11.449], [5.827, 1.01, 11.456], [9.576, 1.082, 11.46], [0.027, 4.49, 11.46], [1.974, 1.101, 11.478], [-0.085, 6.82, 13.188], [-1.558, 9.358, 13.528], [4.313, 9.295, 13.592], [1.336, 9.24, 13.596], [-1.592, 4.244, 13.604], [-4.424, 9.439, 13.668], [2.783, 6.799, 13.739], [-2.839, 6.833, 13.726], [1.408, 4.48, 13.727], [5.61, 6.785, 13.765], [8.606, 1.77, 13.769], [2.852, 1.937, 13.773], [-0.111, 1.865, 13.776], [7.066, 4.44, 13.793], [5.63, 1.878, 13.818], [4.264, 4.294, 13.907], [-0.106, 5.408, 15.804], [-1.464, 7.821, 15.839], [-4.401, 7.852, 15.895], [7.124, 2.849, 15.924], [1.361, 7.837, 15.936], [1.387, 2.864, 15.931], [4.237, 7.886, 15.96], [2.817, 0.344, 15.933], [8.566, 0.324, 15.935], [5.685, 0.327, 15.948], [-0.088, 0.358, 15.945], [-1.522, 2.878, 15.979], [-2.965, 5.34, 15.958], [2.804, 5.377, 16.034], [5.684, 5.368, 16.054], [4.248, 2.862, 16.105], [5.686, 8.895, 18.221], [-0.098, 8.875, 18.213], [-0.084, 3.916, 18.182], [5.692, 3.892, 18.276], [4.238, 6.404, 18.27], [-1.528, 6.389, 18.216], [10.016, 1.389, 18.233], [4.242, 1.368, 18.267], [-2.953, 8.877, 18.199], [2.785, 8.889, 18.227], [2.795, 3.899, 18.262], [8.57, 3.894, 18.227], [1.363, 1.399, 18.211], [7.127, 1.397, 18.223], [1.338, 6.401, 18.216], [7.138, 6.414, 18.222], [2.785, 7.44, 20.522], [-2.961, 7.431, 20.489], [8.575, 2.434, 20.505], [2.804, 2.438, 20.493], [1.349, 4.959, 20.48], [7.13, 4.935, 20.487], [1.354, 9.933, 20.503], [-4.409, 9.927, 20.478], [5.685, 7.432, 20.497], [-0.084, 7.438, 20.517], [-0.089, 2.448, 20.465], [5.682, 2.43, 20.524], [4.234, 9.909, 20.507], [-1.521, 9.899, 20.518], [-1.526, 4.924, 20.502], [4.238, 4.926, 20.534]]}, "structure_relaxed_in_r2scan": {"lattice_angstrom": [[11.539, 0.0, 0.0], [-5.77, 9.993, 0.0], [3.284, 3.687, 38.794]], "species": ["Al", "Al", "Al", "Al", "Al", "Al", "Al", "Al", "Al", "Al", "Al", "Al", "Ti", "Ti", "Ti", "Ti", "Ti", "Al", "Al", "Al", "Al", "Al", "Al", "Al", "Al", "Al", "Al", "Al", "Al", "Ti", "Ti", "Ti", "Si", "Si", "Si", "Si", "Si", "Si", "Si", "Si", "Si", "Si", "Si", "Si", "Si", "Si", "Si", "Si", "Si", "Si", "Si", "Si", "Si", "Si", "Si", "Si", "Si", "Si", "Si", "Si", "Si", "Si", "Si", "Si", "Si", "Si", "Si", "Si", "Si", "Si", "Si", "Si", "Si", "Si", "Si", "Si", "Si", "Si", "Si", "Si", "Si", "Si", "Si", "Si", "Si", "Si", "Si", "Si", "Si", "Si", "Si", "Si", "Si", "Si", "Si", "Si", "Si", "Si", "Si", "Si", "Si", "Si", "Si", "Si", "Si", "Si", "Si", "Si", "Si", "Si", "Si", "Si", "Si", "Si", "Si", "Si", "Si", "Si", "Si", "Si", "Si", "Si", "Si", "Si", "Si", "Si", "Si", "Si", "Si", "Si", "Si", "Si", "Si", "Si", "Si", "Si", "Si", "Si", "Si", "Si", "Si", "Si", "Si", "Si", "Si", "Si", "Si", "Si", "Si", "Si", "Si", "Si", "Si", "Si", "Si", "Si", "Si", "Si", "Si", "Si", "Si", "Si", "Si", "Si", "Si", "Si", "Si", "Si", "Si", "Si", "Si", "Si", "Si", "Si", "Si", "Si", "Ti", "Ti", "Ti", "Al", "Ti", "Al", "Al", "Al", "Al", "Al", "Al", "Al", "Al", "Al", "Al", "Ti", "Al", "Al", "Ti", "Ti", "Ti", "Ti", "Al", "Al", "Al", "Al", "Al", "Al", "Al", "Al", "Al", "Al", "Al", "Al", "Al", "Al", "Ti", "Ti", "Ti", "Ti", "Al", "Al", "Al", "Al", "Al", "Al", "Al", "Al", "Al", "Al", "Al", "Al", "Ti", "Ti", "Ti", "Ti", "Al", "Al", "Al", "Al", "Al", "Al", "Al", "Al"], "cartesian_positions_angstrom": [[3.842, 9.733, -16.105], [5.324, 7.265, -16.053], [2.355, 7.276, -16.066], [5.262, 2.26, -16.065], [2.426, 2.261, -16.052], [3.846, 4.725, -16.056], [-3.357, 7.27, -15.994], [-0.498, 7.276, -16.006], [-1.926, 9.726, -16.035], [8.183, 2.284, -15.984], [-0.498, 2.283, -15.976], [-1.93, 4.751, -15.974], [6.73, 4.746, -15.991], [-4.826, 9.784, -15.944], [0.971, 9.79, -15.963], [0.956, 4.751, -15.99], [3.845, 8.298, -13.881], [2.428, 5.78, -13.83], [5.263, 5.777, -13.825], [-0.486, 5.761, -13.802], [-3.375, 5.754, -13.794], [2.488, 0.79, -13.801], [5.204, 0.791, -13.812], [8.261, 0.72, -13.776], [10.968, 0.722, -13.77], [6.718, 8.196, -13.732], [6.693, 3.156, -13.779], [0.998, 3.155, -13.781], [0.967, 8.196, -13.748], [3.846, 3.303, -13.785], [-1.926, 8.33, -13.662], [-1.928, 3.338, -13.48], [-1.917, 5.544, -11.579], [7.699, 2.247, -11.525], [0.003, 2.247, -11.522], [3.855, 8.966, -11.45], [-3.774, 8.883, -11.448], [-0.06, 8.879, -11.452], [3.851, 2.21, -11.432], [5.753, 5.567, -11.382], [1.964, 5.557, -11.384], [7.67, 0.008, -10.644], [0.033, 0.01, -10.638], [9.619, 3.332, -10.656], [7.715, 6.66, -10.607], [-0.004, 6.656, -10.614], [1.934, 3.331, -10.587], [5.766, 3.338, -10.593], [3.854, 6.722, -10.578], [-1.916, 10.02, -10.542], [7.671, 0.027, -8.268], [-5.741, 10.021, -8.265], [-3.833, 6.663, -8.245], [-0.005, 6.661, -8.249], [1.916, 3.338, -8.231], [9.618, 3.342, -8.265], [5.784, 3.339, -8.234], [3.85, 6.698, -8.232], [-1.919, 10.006, -8.197], [9.618, 1.111, -7.488], [1.915, 7.792, -7.468], [5.784, 7.793, -7.467], [3.85, 4.461, -7.471], [0.0, 4.449, -7.459], [7.697, 4.45, -7.459], [1.928, 1.129, -7.442], [5.772, 1.129, -7.443], [-1.919, 7.776, -7.454], [7.693, 4.442, -5.104], [5.77, 7.773, -5.104], [9.616, 1.11, -5.104], [0.0, 4.442, -5.104], [-1.923, 7.773, -5.104], [1.923, 1.11, -5.104], [3.846, 4.442, -5.104], [1.923, 7.773, -5.104], [5.77, 1.11, -5.104], [-1.923, 5.552, -4.318], [-3.846, 8.883, -4.318], [0.0, 2.221, -4.318], [1.923, 5.552, -4.318], [0.0, 8.883, -4.318], [3.846, 2.221, -4.318], [5.77, 5.552, -4.318], [3.846, 8.883, -4.318], [7.693, 2.221, -4.318], [-1.923, 5.552, -1.963], [-3.846, 8.883, -1.963], [0.0, 2.221, -1.963], [1.923, 5.552, -1.963], [0.0, 8.883, -1.963], [3.846, 2.221, -1.963], [5.77, 5.552, -1.963], [3.846, 8.883, -1.963], [7.693, 2.221, -1.963], [0.0, 6.662, -1.178], [-1.923, 9.993, -1.178], [1.923, 3.331, -1.178], [3.846, 6.662, -1.178], [1.923, 9.993, -1.178], [5.77, 3.331, -1.178], [-3.846, 6.662, -1.178], [0.0, 0.0, -1.178], [-1.923, 3.331, -1.178], [0.0, 6.662, 1.178], [-1.923, 9.993, 1.178], [1.923, 3.331, 1.178], [3.846, 6.662, 1.178], [1.923, 9.993, 1.178], [5.77, 3.331, 1.178], [-3.846, 6.662, 1.178], [5.77, 9.993, 1.178], [-1.923, 3.331, 1.178], [1.923, 7.773, 1.963], [5.77, 1.11, 1.963], [3.846, 4.442, 1.963], [5.77, 7.773, 1.963], [9.616, 1.11, 1.963], [7.693, 4.442, 1.963], [-1.923, 7.773, 1.963], [1.923, 1.11, 1.963], [0.0, 4.442, 1.963], [1.923, 7.773, 4.318], [5.77, 1.11, 4.318], [3.846, 4.442, 4.318], [5.77, 7.773, 4.318], [9.616, 1.11, 4.318], [7.693, 4.442, 4.318], [-1.923, 7.773, 4.318], [1.923, 1.11, 4.318], [0.0, 4.442, 4.318], [3.846, 8.883, 5.104], [7.693, 2.221, 5.104], [5.77, 5.552, 5.104], [-3.846, 8.883, 5.104], [0.0, 2.221, 5.104], [-1.923, 5.552, 5.104], [0.0, 8.883, 5.104], [3.846, 2.221, 5.104], [1.923, 5.552, 5.104], [0.004, 8.896, 7.447], [3.855, 8.883, 7.446], [1.927, 5.536, 7.449], [0.004, 2.219, 7.458], [5.771, 5.536, 7.463], [-1.939, 5.559, 7.474], [-3.853, 8.891, 7.468], [7.71, 2.232, 7.463], [3.863, 2.23, 7.478], [3.84, 6.662, 8.198], [0.007, 6.672, 8.195], [1.932, 9.995, 8.201], [-1.915, 9.99, 8.242], [1.916, 3.323, 8.251], [7.673, 6.677, 8.252], [-1.898, 3.341, 8.263], [11.531, 0.008, 8.264], [5.801, 3.318, 8.282], [3.833, 6.633, 10.525], [0.021, 6.681, 10.533], [1.982, 9.968, 10.54], [-1.876, 9.98, 10.608], [1.97, 3.355, 10.61], [7.668, 6.692, 10.61], [-1.856, 3.347, 10.644], [0.035, 0.028, 10.654], [5.812, 3.292, 10.663], [1.961, 7.789, 11.46], [-1.926, 7.752, 11.45], [5.694, 7.785, 11.414], [7.771, 4.468, 11.406], [3.879, 4.45, 11.431], [5.846, 1.016, 11.458], [9.609, 1.122, 11.462], [0.055, 4.506, 11.486], [1.996, 1.105, 11.484], [-0.066, 6.815, 13.162], [-1.562, 9.384, 13.529], [4.259, 9.288, 13.597], [1.31, 9.255, 13.642], [-1.604, 4.231, 13.569], [-4.466, 9.478, 13.718], [2.756, 6.811, 13.796], [-2.826, 6.847, 13.729], [1.388, 4.464, 13.741], [5.571, 6.797, 13.756], [8.58, 1.763, 13.787], [2.834, 1.942, 13.79], [-0.154, 1.844, 13.768], [7.023, 4.488, 13.788], [5.604, 1.917, 13.825], [4.207, 4.32, 13.919], [-0.128, 5.408, 15.808], [-1.478, 7.844, 15.834], [-4.411, 7.844, 15.896], [7.106, 2.838, 15.931], [1.338, 7.836, 15.955], [1.362, 2.851, 15.933], [4.221, 7.883, 15.969], [2.814, 0.336, 15.945], [8.563, 0.314, 15.965], [5.664, 0.328, 15.947], [-0.118, 0.347, 15.978], [-1.537, 2.88, 15.97], [-2.988, 5.327, 15.953], [2.778, 5.369, 16.058], [5.664, 5.362, 16.064], [4.222, 2.874, 16.109], [5.676, 8.889, 18.238], [-0.111, 8.874, 18.223], [-0.091, 3.903, 18.185], [5.685, 3.88, 18.289], [4.233, 6.392, 18.274], [-1.536, 6.386, 18.19], [10.001, 1.392, 18.235], [4.232, 1.366, 18.271], [-2.965, 8.87, 18.201], [2.781, 8.879, 18.245], [2.781, 3.88, 18.279], [8.551, 3.882, 18.228], [1.352, 1.387, 18.222], [7.114, 1.382, 18.233], [1.331, 6.389, 18.227], [7.125, 6.408, 18.222], [2.778, 7.422, 20.529], [-2.957, 7.422, 20.481], [8.572, 2.422, 20.515], [2.796, 2.432, 20.506], [1.342, 4.941, 20.503], [7.127, 4.918, 20.488], [1.346, 9.909, 20.506], [-4.411, 9.924, 20.497], [5.682, 7.42, 20.492], [-0.094, 7.42, 20.512], [-0.094, 2.44, 20.47], [5.675, 2.411, 20.532], [4.231, 9.907, 20.507], [-1.524, 9.894, 20.517], [-1.533, 4.922, 20.49], [4.234, 4.922, 20.536]]}}], "notes_on_the_results": {"notes": ["in 1 of its 4 cells the two crystals have mixed, so the interface isn't abrupt: the barrier there is that of the mixed layer found, and not of the contact's own crystal and face, and the interface energy includes the heat of that reaction, as far as this thin cell and short search let it go", "the search could add or remove atoms at the chemical potentials given, as if from a reservoir, and the interface energy includes what that gained; had the two crystals been their only source, with pure elements left over, the same cells would give 1.28 J/m², or less if those elements reacted in turn"]}, "run_times": ["structure search with the learned potential PET-MAD, 8 runs (189 to 240 atoms): 669 to 1,432 s each on 16 vCPUs (AMD EPYC, Intel Xeon).", "r²SCAN relaxation in our DFT code, 4 runs (205 to 240 atoms): 185 to 289 s each on 16 vCPUs (AMD EPYC).", "r²SCAN single point in our DFT code (240 atoms): 1,245 s on 16 vCPUs (AMD EPYC).", "r²SCAN single point in our DFT code (205 atoms): 206 s on 16 vCPUs (AMD EPYC).", "r²SCAN single point in our DFT code, 2 runs (239 to 240 atoms): 188 to 543 s each on 60 vCPUs (AMD EPYC, Intel Xeon)."]}